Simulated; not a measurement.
{"property": "hyperfine couplings of a paramagnetic defect, as ESR and ENDOR would see them", "host": "monoclinic HfO₂", "formula": "HfO2", "defect": "Y on a site of Hf next to an interstitial Li", "symbol": "Y_Hf–Li_i", "charge": 1, "spin_S": "1/2", "method": "Every coupling is calculated by DFT, and not measured, in the plane-wave PAW program VASP 6.6.1 (a patched build), with the tensors as in Szász, Hornos, Marsman and Gali (Phys. Rev. B 88, 075202). Each is under its method's name: the screened hybrid HSE06; DD-PBE0, an unscreened hybrid with a share of 1/ε∞ = 0.22 of exact exchange (with ε∞ from r²SCAN in our DFT code); the meta-GGA r²SCAN; or the GGA PBEsol. With less exact exchange a trapped carrier tends to spread further. The cell has 144 sites, on r²SCAN's lattice from our DFT code, with the Γ point alone, a cutoff of 435 eV and the PAW files Hf_sv, Li_sv_GW, O and Y_sv. The starting structure and the spin came from an earlier search over sites, shapes and spins, in r²SCAN and HSE06 in our DFT code. HSE06 relaxed it at that spin, aiming at forces under 0.05 eV/Å. Each method was then made self-consistent at that one structure and spin, from HSE06's orbitals. The contact term includes VASP's perturbative term for the core's polarisation at O, which VASP finds with a GGA's potential in every method. It leaves out the frozen core's polarisation at Hf and Y. No quadrupole coupling is given for Hf, as the field gradient there depends too much on the PAW file or on spin–orbit coupling. The calculation is scalar-relativistic, with no spin–orbit coupling, and so has no g shift and no orbital term. It has no vibrations either. Nuclear spins, moments and abundances are from EasySpin's table, after Stone (IAEA INDC(NDS)-0658 and 0650).", "lab_check": "For nuclei other than transition-metal guests' own, the method passed its check against 73 measured couplings of 45 centres: HSE06's median error in a coupling's size was 7%, with 65 within 30%. DD-PBE0's was 7%, r²SCAN's 10% and PBEsol's 19%. HSE06's median error in 16 measured quadrupole couplings' sizes was 8%, and 58 of 71 centres had the point group of their source's model. Signs weren't checked, and many of the measured values were read from abstracts or from others' tables. Another 8 measured centres have no finished calculation.", "known_error": "In tests in HSE06 on a few centres, the largest coupling of the atom with the most spin changed by up to 7% in a cell twice as large (5 centres, in SiC, AlN, Si₃N₄ and HfO₂), by up to 3% with a higher cutoff and finer grids (9 centres), and by under 1% when relaxed further (10). In the first two of those tests, weaker couplings changed by up to 11% and 6%. All of those were at the Γ point. For five more centres in smaller cells of InGaZnO₄, In₂O₃ and ZnO, three of them at a mean-value point, the higher cutoff and finer grids changed none by over 4%. In narrower gaps the spin reaches further, and the errors are larger: for Se⁺ in Si, in PBEsol, 512 sites on a mesh changed the nearest Si's coupling by about 20%, and a weaker one by over a factor of two. Each PAW file was tested on a few small radicals or free ions, against all-electron X2C in PySCF in the same functional, with the coupling's operator by our own code. Each isotope below has VASP's error in a for the worst test with s-like spin, and for the worst with pure p or d spin, whose a comes from polarisation alone, where there was such a test. Those errors are percentages of the all-electron HSE06 value, and a positive one lies on the side away from zero. With p or d spin, much of r²SCAN's and PBEsol's difference from HSE06 in a is this error in the core's treatment, so b and the atoms' spins compare the functionals more fairly. The field gradients weren't tested in that way. Quadrupole couplings of B, Zn, Ga, Ge and In may be somewhat off. Searching 61 defects again, with three times the random moves, found a lower state at 7 of their 183 stable charges (4%).", "definitions": "Couplings are for H = S·A·I, with the state's whole spin S, and include the sign of the isotope's magnetic moment. The isotropic part a is the contact term. The axial part b is half of the dipolar principal value of largest size, so an axial tensor has a + 2b along its axis and a − b across it. At g = 2, 28.0 MHz splits a line by 1 mT. Vzz is the electric field gradient's principal value of largest size, and η is |Vxx − Vyy|/|Vzz|. In the methods other than HSE06, b and Vzz are from the principal values whose axes lie nearest to HSE06's. An atom's spin is the net spin, in electrons, of all the space that is nearer to it than to any other atom, so a vacancy's is shared among its neighbours. The parts by angular momentum are those within its PAW sphere, which misses much of a diffuse orbital and can take in some of a neighbour's. Places are in Å from the defect's middle. They and the axes are in the Cartesian frame of the primitive cell below. A small v is a vacancy.", "notes": ["The search met a lower state, at this charge or another, in which the host had rearranged further or another defect had formed. That state wasn't taken as a start.", "The quadrupole coupling of Li may be somewhat too large. "], "structure_in_HSE06": {"in_words": "One Li lies between the sites, with 5 O at 1.80 to 2.19 Å and 3 Hf at 2.43 to 2.81 Å. One Y lies on a 7-fold site of Hf, with 7 O at 2.16 to 2.35 Å. Those two atoms are 4.23 Å apart.", "atoms_as_element_x_y_z_spin": ["Li -1.68 -1.09 0.68 0.00", "Y 1.68 1.09 -0.68 0.00", "O -2.65 0.33 1.22 0.00", "O -2.07 -2.18 2.14 0.00", "O 0.03 -0.23 0.33 0.00", "O 3.60 2.04 -0.44 0.02", "O -2.15 -0.53 -1.38 0.00", "O -1.64 -3.00 -0.38 0.00", "O 1.01 2.56 -2.20 0.00", "O 2.51 0.31 1.25 0.01", "O 0.58 2.63 0.54 0.00", "O 2.99 -0.61 -1.43 0.80", "O 0.65 -0.11 -2.42 0.00", "Hf -0.35 -1.62 -1.29 0.00", "Hf -3.92 -1.17 1.98 0.00", "Hf -0.91 1.49 1.51 0.00", "O -0.26 -0.02 2.90 0.00", "O 0.71 -2.65 0.45 0.00", "Hf -0.87 -3.76 1.46 0.00"]}, "spin_on_all_atoms_by_element": {"HSE06": {"Hf": -0.03, "Li": 0.0, "O": 1.04, "Y": 0.0}, "DD-PBE0": {"Hf": -0.03, "Li": 0.0, "O": 1.04, "Y": 0.0}, "r²SCAN": {"Hf": -0.05, "Li": 0.0, "O": 1.05, "Y": -0.01}, "PBEsol": {"Hf": -0.04, "Li": 0.0, "O": 1.05, "Y": 0.0}}, "isotopes": {"⁸⁹Y": {"I": "1/2", "γ/2π_MHz/T": -2.095, "natural_abundance_percent": 100.0, "tests_on_radicals": {"with pure d spin": "none", "with s-like spin": {"all_electron_a_in_HSE06_MHz": -782, "VASP's_error_percent": {"HSE06": 3, "r²SCAN": 4, "PBEsol": 3}}, "VASP's_error_in_b_in_HSE06_percent": 8}}, "⁷Li": {"I": "3/2", "γ/2π_MHz/T": 16.548, "Q_barn": -0.04, "natural_abundance_percent": 92.41, "tests_on_radicals": {"with s-like spin": {"all_electron_a_in_HSE06_MHz": 385, "VASP's_error_percent": {"HSE06": -5, "r²SCAN": -7, "PBEsol": -4}}}}, "¹⁷O": {"I": "5/2", "γ/2π_MHz/T": -5.774, "Q_barn": -0.0256, "natural_abundance_percent": 0.038, "tests_on_radicals": {"with s-like spin": {"all_electron_a_in_HSE06_MHz": -275, "VASP's_error_percent": {"HSE06": 3, "r²SCAN": 15, "PBEsol": 6}}, "with pure p spin": {"all_electron_a_in_HSE06_MHz": -58.8, "VASP's_error_percent": {"HSE06": 5, "r²SCAN": 69, "PBEsol": 19}}, "VASP's_error_in_b_in_HSE06_percent": 2}}, "¹⁷⁷Hf": {"I": "7/2", "γ/2π_MHz/T": 1.728, "Q_barn": 3.37, "natural_abundance_percent": 18.6, "tests_on_radicals": {"with pure d spin": "none", "with s-like spin": {"all_electron_a_in_HSE06_MHz": 511, "VASP's_error_percent": {"HSE06": 10, "r²SCAN": 10, "PBEsol": 12}}, "VASP's_error_in_b_in_HSE06_percent": -7}}}, "about_the_shells": "No symmetry was imposed on the runs. The approximate point group has those of the crystal's operations that keep the nearby atoms within 0.07 Å (0.2 Å in a flexible network, if its bonds match), and the main spins and their couplings within 15%, in HSE06 or on a mesh if one was run. Spins and tensors are averaged over it, since the supercell and its k-point often have less symmetry than the defect. Where they split like nuclei by more than that, the group found is too low. A shell is the nuclei of one element that lie about as far from the defect's middle and whose principal values match within about 5% of the largest, by symmetry or by chance. Its values are their mean, and its place, neighbours and axis are those of one of them. Only the defect's own atoms, those with the most spin and the most strongly coupled are given, and none that lies nearly as close to the defect's image in the next cell. The values are for one frozen structure, whose spin can be gathered on fewer atoms than ESR finds. A real centre that hops or tunnels between like distortions shows their average, and one on another of the host's sites may differ.", "approximate_point_group": "C1", "shells": [{"nucleus": "⁸⁹Y", "count": 1, "role": "the defect's own", "place_Å": "1.68 1.09 -0.68", "from_the_nearest_atom_with_the_most_spin_Å": 2.28, "neighbours": "7 O at 2.16 to 2.35 Å", "spin_on_each_atom": {"HSE06": -0.004, "DD-PBE0": -0.004, "r²SCAN": -0.006, "PBEsol": -0.004}, "spin_in_its_sphere_in_HSE06": {"s": -0.001, "p": -0.003, "d": -0.007, "f": 0.001}, "isotropic_a_MHz": {"HSE06": 3.75, "DD-PBE0": 3.65, "r²SCAN": 3.61, "PBEsol": 2.63}, "axial_b_MHz": {"HSE06": -0.29, "DD-PBE0": -0.28, "r²SCAN": -0.22, "PBEsol": -0.14}, "principal_values_in_HSE06_MHz": [4.23, 3.86, 3.17], "axis_of_b_in_HSE06": "-0.50 0.07 0.86"}, {"nucleus": "⁷Li", "count": 1, "role": "the defect's own", "place_Å": "-1.68 -1.09 0.68", "from_the_nearest_atom_with_the_most_spin_Å": 5.15, "neighbours": "5 O at 1.80 to 2.19 Å and 3 Hf at 2.43 to 2.81 Å", "spin_on_each_atom": {"HSE06": 0.0, "DD-PBE0": 0.0, "r²SCAN": 0.0, "PBEsol": 0.0}, "isotropic_a_MHz": {"HSE06": -0.02, "DD-PBE0": -0.03, "PBEsol": -0.06}, "axial_b_MHz": {"HSE06": 0.2, "DD-PBE0": 0.2, "r²SCAN": 0.18, "PBEsol": 0.14}, "principal_values_in_HSE06_MHz": [0.39, -0.25, -0.21], "axis_of_b_in_HSE06": "0.90 0.04 -0.42", "quadrupole_coupling_eQVzz/h_MHz": {"HSE06": 0.23, "DD-PBE0": 0.23, "r²SCAN": 0.22, "PBEsol": 0.21}, "η_in_HSE06": 0.38}, {"nucleus": "¹⁷O", "count": 1, "role": "the one with the most spin in HSE06", "place_Å": "2.99 -0.61 -1.43", "neighbours": "2 Hf at 2.10 to 2.23 Å and 1 Y at 2.28 Å", "spin_on_each_atom": {"HSE06": 0.804, "DD-PBE0": 0.782, "r²SCAN": 0.64, "PBEsol": 0.455}, "spin_in_its_sphere_in_HSE06": {"s": 0.011, "p": 0.64}, "isotropic_a_MHz": {"HSE06": -43.8, "DD-PBE0": -41.1, "r²SCAN": -75.1, "PBEsol": -17.1}, "core's_part_of_a_in_HSE06_MHz": 102, "axial_b_MHz": {"HSE06": -120, "DD-PBE0": -117, "r²SCAN": -97.1, "PBEsol": -66.6}, "principal_values_in_HSE06_MHz": [-284, 76.8, 75.7], "axis_of_b_in_HSE06": "0.45 0.75 -0.48", "quadrupole_coupling_eQVzz/h_MHz": {"HSE06": -14.4, "DD-PBE0": -14.1, "r²SCAN": -11.3, "PBEsol": -7.32}, "η_in_HSE06": 0.09}, {"nucleus": "¹⁷O", "count": 1, "place_Å": "3.47 -3.03 -0.44", "from_the_nearest_atom_with_the_most_spin_Å": 2.65, "neighbours": "3 Hf at 2.04 to 2.18 Å", "spin_on_each_atom": {"HSE06": 0.093, "DD-PBE0": 0.1, "r²SCAN": 0.12, "PBEsol": 0.118}, "spin_in_its_sphere_in_HSE06": {"s": 0.003, "p": 0.083}, "isotropic_a_MHz": {"HSE06": -14.8, "DD-PBE0": -14.2, "r²SCAN": -19.7, "PBEsol": -8.13}, "core's_part_of_a_in_HSE06_MHz": 13.6, "axial_b_MHz": {"HSE06": -16.1, "DD-PBE0": -17.2, "r²SCAN": -19.9, "PBEsol": -18.3}, "principal_values_in_HSE06_MHz": [-46.9, 1.57, 1.03], "axis_of_b_in_HSE06": "-0.44 0.90 -0.04", "quadrupole_coupling_eQVzz/h_MHz": {"HSE06": -1.69, "DD-PBE0": -1.79, "r²SCAN": -1.96, "PBEsol": -1.72}, "η_in_HSE06": 0.4}, {"nucleus": "¹⁷O", "count": 1, "place_Å": "3.35 0.36 -3.98", "from_the_nearest_atom_with_the_most_spin_Å": 2.75, "neighbours": "3 Hf at 2.03 to 2.18 Å", "spin_on_each_atom": {"HSE06": 0.047, "DD-PBE0": 0.051, "r²SCAN": 0.063, "PBEsol": 0.065}, "spin_in_its_sphere_in_HSE06": {"s": 0.001, "p": 0.044}, "isotropic_a_MHz": {"HSE06": -9.1, "DD-PBE0": -8.74, "r²SCAN": -11.6, "PBEsol": -5.44}, "core's_part_of_a_in_HSE06_MHz": 7.1, "axial_b_MHz": {"HSE06": -8.51, "DD-PBE0": -8.95, "r²SCAN": -10.7, "PBEsol": -10.3}, "principal_values_in_HSE06_MHz": [-26.1, -0.82, -0.37], "axis_of_b_in_HSE06": "-0.21 0.06 0.98", "quadrupole_coupling_eQVzz/h_MHz": {"HSE06": -1.48, "DD-PBE0": -1.51, "r²SCAN": -1.54, "PBEsol": -1.32}, "η_in_HSE06": 0.97}, {"nucleus": "¹⁷⁷Hf", "count": 1, "place_Å": "4.80 -1.65 -1.15", "from_the_nearest_atom_with_the_most_spin_Å": 2.1, "neighbours": "7 O at 2.04 to 2.20 Å", "spin_on_each_atom": {"HSE06": -0.017, "DD-PBE0": -0.017, "r²SCAN": -0.017, "PBEsol": -0.011}, "spin_in_its_sphere_in_HSE06": {"s": -0.001, "p": -0.001, "d": -0.017}, "isotropic_a_MHz": {"HSE06": -20.7, "DD-PBE0": -20.2, "r²SCAN": -19.1, "PBEsol": -13.7}, "axial_b_MHz": {"HSE06": -0.76, "DD-PBE0": -0.72, "r²SCAN": -0.6, "PBEsol": -0.36}, "principal_values_in_HSE06_MHz": [-22.3, -20.7, -19.3]}, {"nucleus": "¹⁷⁷Hf", "count": 1, "place_Å": "2.20 -1.22 -3.42", "from_the_nearest_atom_with_the_most_spin_Å": 2.23, "neighbours": "7 O at 2.03 to 2.23 Å", "spin_on_each_atom": {"HSE06": -0.011, "DD-PBE0": -0.011, "r²SCAN": -0.011, "PBEsol": -0.008}, "spin_in_its_sphere_in_HSE06": {"p": -0.001, "d": -0.011}, "isotropic_a_MHz": {"HSE06": -14.0, "DD-PBE0": -13.6, "r²SCAN": -13.1, "PBEsol": -9.86}, "axial_b_MHz": {"HSE06": -0.66, "DD-PBE0": -0.63, "r²SCAN": -0.55, "PBEsol": -0.33}, "principal_values_in_HSE06_MHz": [-15.3, -13.8, -13.0], "axis_of_b_in_HSE06": "0.37 0.50 0.79"}, {"nucleus": "¹⁷O", "count": 1, "place_Å": "3.60 2.04 -0.44", "from_the_nearest_atom_with_the_most_spin_Å": 2.9, "neighbours": "2 Hf at 2.01 to 2.09 Å and 1 Y at 2.16 Å", "spin_on_each_atom": {"HSE06": 0.024, "DD-PBE0": 0.026, "r²SCAN": 0.041, "PBEsol": 0.047}, "spin_in_its_sphere_in_HSE06": {"s": 0.001, "p": 0.021}, "isotropic_a_MHz": {"HSE06": -4.09, "DD-PBE0": -4.05, "r²SCAN": -6.89, "PBEsol": -3.54}, "core's_part_of_a_in_HSE06_MHz": 3.47, "axial_b_MHz": {"HSE06": -4.3, "DD-PBE0": -4.68, "r²SCAN": -6.91, "PBEsol": -7.38}, "principal_values_in_HSE06_MHz": [-12.7, 0.29, 0.14], "axis_of_b_in_HSE06": "-0.13 0.83 0.54", "quadrupole_coupling_eQVzz/h_MHz": {"HSE06": 1.33, "DD-PBE0": 1.36, "r²SCAN": 1.57, "PBEsol": 1.54}, "η_in_HSE06": 0.21}], "agreement_between_methods": {"about": "Each is against HSE06. The overlap is 1 − Σ|s − s′|/Σ(|s| + |s′|) over all atoms, and is 1 where their spins are the same. The counts and the mean are over the shells above that have a principal value of 5 MHz or more in HSE06, and the mean is of the changes' sizes, in the principal value whose axis lies nearest to that of HSE06's largest. DD-PBE0 has nearly HSE06's share of exact exchange in this host, so their agreement is little test.", "DD-PBE0": {"overlap_of_the_atoms'_spins": 0.98, "shells_with_the_same_sign_of_a": "6 of 6", "same_strongest_shell": true, "mean_change_in_the_largest_principal_value_percent": 3}, "r²SCAN": {"overlap_of_the_atoms'_spins": 0.84, "shells_with_the_same_sign_of_a": "6 of 6", "same_strongest_shell": true, "mean_change_in_the_largest_principal_value_percent": 23}, "PBEsol": {"overlap_of_the_atoms'_spins": 0.65, "shells_with_the_same_sign_of_a": "6 of 6", "same_strongest_shell": true, "mean_change_in_the_largest_principal_value_percent": 27}}, "host_crystal": {"space_group": "P2_1/c", "primitive_cell_Å": ["5.1136 0.0000 -0.0068", "0.0000 5.1816 0.0000", "-0.8647 0.0000 5.2237"], "supercell_matrix": [[-1, 2, -1], [1, 2, 1], [2, -1, -1]], "nearest_image_Å": 12.4}, "run_times": ["a rough start in PBEsol or PBEsol+U, an HSE06 relaxation, and the couplings in HSE06 and then in the three other methods, in VASP (145 atoms): 6,169 s on 16 vCPUs (AMD EPYC)."]}